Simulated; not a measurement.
{"formula": "CsNaHgSe2", "space_group": "Cmme", "property": "spin–orbit splittings at the band edges", "method": {"name": "r²SCAN with spin–orbit coupling", "program": "dft", "known_error": "In our tests on 11 semiconductors with no atom heavier than tellurium, r²SCAN's split-off energies were typically 5% under the measured ones (in Carrier and Wei, arXiv:cond-mat/0403409), while its gaps are usually too narrow, and its spin splittings have had only one test against measurement (Sakano et al., arXiv:1205.3005)."}, "notes": ["The bands, and so the gap, were made self-consistent with spin–orbit coupling, with no atom moved.", "The crystal has an inversion, which with time reversal keeps every level twofold, so no band's spins are split.", "Coordinates of k are in the reciprocal axes of the conventional cell.", "The remaining notes are on the crystal's structure and ground state.", "The gap in r²SCAN+rVV10 is typically 20 to 30% too narrow, by our tests."], "structure": {"cell": {"a": 6.649, "b": 15.11, "c": 6.452}, "sites": [["Cs", "4g", 0, 0.25, 0.2643], ["Na", "4a", 0.25, 0, 0], ["Hg", "4d", 0, 0, 0.5], ["Se", "8m", 0, 0.1183, 0.7595]], "relaxed_in": "r²SCAN+rVV10", "starting_structure": "a calculated one from the Alexandria database"}, "values": {"r²SCAN_gap_without_the_coupling_eV": 2.34, "r²SCAN_gap_with_the_coupling_eV": 2.3, "valence_top_at": "near k = (0.58, 0, 0.5)", "conduction_bottom_at": "Γ", "valence_spin_splitting_meV": 0, "valence_spin_splitting_coefficient_α_eV_Å": 0, "conduction_spin_splitting_meV": 0, "conduction_spin_splitting_coefficient_α_eV_Å": 0}, "ground_state": {"method": "r²SCAN+rVV10", "program": "dft", "energy_above_hull_meV_per_atom": 0, "magnetic_order": "none"}, "notes_on_the_results": {"notes": ["Without the coupling, neither edge is a threefold level that lies clear of the other bands, so no split-off energy is given."]}, "run_times": {"this_property": ["r²SCAN single point, 2 runs (10 atoms): 13 s (36 k-points) and 29 s (120 k-points) on 4 vCPUs (Intel Xeon).", "r²SCAN single point with band energies, 3 runs (10 atoms, 36 k-points): from 14 s (bands at 10 k-points) to 32 s (bands at 51 k-points) on 4 vCPUs (Intel Xeon), summing to 70 s.", "r²SCAN+SOC single point with band energies (10 atoms, 36 k-points, with a search for the band edges over many further k-points): 12 s on 16 vCPUs (Intel Xeon).", "Together these used 11 vCPU-minutes."]}}